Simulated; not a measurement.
{"series": "Core levels of the products of the adsorption of compounds of Mo on bare β-Ga₂O₃(010)", "what_changes": "the ligands", "about": "These values are gathered from the members' own records, and the series may have further members that aren't given here. A pair of members is compared in the methods that have both. The methods disagree on it if two put it in opposite orders, each by more than any stated margin, and it's otherwise too close to tell if one is within that margin. Signs are counted likewise. A percentage is null where the mean size is within the margin. Agreement between methods doesn't show that they're right.", "quantities": [{"quantity": "shift from the substrate's own line, of a surface atom that the species has changed, in eV", "methods_and_checks": ["Plane-wave PAW DFT in VASP 6.6.1, as the difference of total energies with and without a core hole, corrected on a surface for the hole's periodic images. Each functional takes the same structure, which r²SCAN+rVV10 in our DFT code relaxed, mostly from a learned potential's proposal. Each element's binding energies are tied to one measured line, so the functionals' agreement on their size shows little, and it's their changes between members that test them. The runs have a frozen core, and on our test molecules r²SCAN's 2p shifts of Al, Si, P and S were on average 6 to 7% larger than all-electron PySCF's, by up to 0.6 eV, and some metals' were off by as large a share or more. A small shift whose initial- and final-state parts nearly cancel can be off by a larger one. A member with unlike atoms of an element gives the sort that its note names. Unless the quantity names an element, that atom can be of another element from one member to the next, as the one that binds comes first. Outside metals each face has its own zero, its vacuum level, so a change of binding energy between faces includes that of their potentials, and spectra wouldn't show it as it stands. Members can differ in their site and coverage, and their own records have the known errors."], "members": [{"member": "MoO2Cl2", "note": "2p3/2 of surface Ga bonded to 3 O, and to O of the species; its sort is unchecked against measurements", "r²SCAN": -0.14, "HSE06": -0.17, "PBEsol": -0.09}, {"member": "MoF6", "note": "2p3/2 of surface Ga bonded to 3 O, and to F of the species; the mean of 1 at -0.49 and 2 at 0.25 in r²SCAN; its sort is unchecked against measurements", "r²SCAN": 0.01, "HSE06": 0.01, "PBEsol": 0.03}], "agreement": {"margin": 0.1, "all methods": {"on_each_member's_sign": {"agree": 0, "disagree": 0, "too_close_to_tell": 2}, "on_each_pair's_order": {"agree": 1, "disagree": 0}}, "HSE06 against r²SCAN": {"on_each_member's_sign": {"agree": 1, "disagree": 0, "too_close_to_tell": 1}, "on_each_pair's_order": {"agree": 1, "disagree": 0}, "mean_difference": -0.015, "mean_absolute_difference_as_percent_of_the_mean_size": null, "mean_absolute_difference_in_changes_between_members_as_percent_of_their_mean_size": 20.0}, "PBEsol against r²SCAN": {"on_each_member's_sign": {"agree": 0, "disagree": 0, "too_close_to_tell": 2}, "on_each_pair's_order": {"agree": 1, "disagree": 0}, "mean_difference": 0.035, "mean_absolute_difference_as_percent_of_the_mean_size": null, "mean_absolute_difference_in_changes_between_members_as_percent_of_their_mean_size": 20.0}}}]}